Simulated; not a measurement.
{"material": "amorphous Hf₀.₆Ge₀.₄O₂ on GaN", "family": "amorphous insulators on GaN and silicon carbide", "design": {"channel": "GaN", "host": "Hf", "guest": "Ge", "share": 0.4, "nitrogen": 0}, "what": "one periodic stack of amorphous Hf₀.₆Ge₀.₄O₂ and GaN(0001), with two interfaces", "formula": "Ga120Hf22Ge15H18N120O83", "method": "Quenched from the melt with the learned potential PET-MAD, and partly relaxed in r²SCAN with the channel's inner planes held. The barriers use this stack's line-up, HSE06 edges for the channel, and dielectric-dependent PBE0 edges for the vibrating glass. The channel is two mirrored halves, whose backs are capped with hydrogen and face each other across a gap.", "check_against_measurements": {"summary": "Barriers for holes were compared with 18 photoemission values from three groups, mostly of simple oxides on GaN. A change of insulator within one group's values was 0.63 eV off, against 1.03 eV for predicting no change, but among the metal oxides alone it was hardly better than predicting no change. Barriers for electrons failed the same check (1.6 eV off, no better than no change), and oxynitrides, the interface's own dipole and the other properties are unchecked.", "properties": {"barrier for holes": {"bar": "missed, with an error in a change of 0.63 eV, where 0.5 was allowed and predicting no change gives 1.03", "least_change_taken_as_resolved": "0.65 eV"}}, "failed": {"barrier for electrons": "an error in a change of 1.63 eV, against a bar of 0.50 and 1.60 for predicting no change"}}, "known_limit": "Against 12 measured cases on GaN and SiC, ten of this method's conduction edges were within about 0.8 eV, as often high as low. MgO's was about 3 eV too low, and that of an oxide of Al and Ti 1.5 eV too high. So a change in the barrier for electrons between insulators was no better than predicting none.", "caveats": ["By our own rule, a cell is partly crystallised if its cations' strongest Bragg peak is over half a perfect crystal's. Glassy ones have 0.15 to 0.4 of it, and some lie between.", "The hybrid's gaps of these glasses can miss those of real films by about 2 eV either way. Silica's is 9.9 eV against a measured 8.9 (Afanas'ev and Stesmans, 2000), and MgO's barriers on GaN are 2.3 eV for holes and 0.1 for electrons, against a measured 1.2 and 2.8 (Supardan and colleagues, 2019)."], "against_photoemission": "This very pair wasn't compared. In the check's HfO₂ on GaN, the barrier for holes is 0.31 eV above the median of 2 series of measurements (whose values span 1.3 eV). This design may miss by another amount.", "quench_ps": 13.8, "partly_crystallised": false, "strongest_bragg_peak_of_the_cations": 0.171, "barriers_ev": {"electrons": 1.773, "holes": 1.315}, "r2scan_gap_at_one_k_point_ev": 2.184, "largest_force_left_ev_angstrom": 0.084, "structure_from_learned_potential": {"lattice_angstrom": [[9.567, 5.524, 0.0], [-9.567, 5.524, 0.0], [0.0, 0.0, 46.08]], "sites_fractional": [["Ga", 0.9986, 0.5029, 0.6081], ["Ga", 0.171, 0.8359, 0.6096], ["Ga", 0.9996, 0.0011, 0.6079], ["Ga", 0.1638, 0.3359, 0.6076], ["Ga", 0.3286, 0.6632, 0.6088], ["Ga", 0.3322, 0.1687, 0.6089], ["Ga", 0.5004, 0.5075, 0.611], ["Ga", 0.6718, 0.8384, 0.6093], ["Ga", 0.5024, 0.0015, 0.6069], ["Ga", 0.6673, 0.3373, 0.6093], ["Ga", 0.8321, 0.6679, 0.6084], ["Ga", 0.8335, 0.1704, 0.6074], ["N", 0.1667, 0.6696, 0.5948], ["N", 0.3355, 0.003, 0.5951], ["N", 0.1667, 0.1687, 0.595], ["N", 0.3326, 0.4996, 0.5946], ["N", 0.4998, 0.8317, 0.596], ["N", 0.4983, 0.3379, 0.5965], ["N", 0.6675, 0.6711, 0.5951], ["N", 0.8351, 0.0033, 0.594], ["N", 0.665, 0.1699, 0.5942], ["N", 0.8333, 0.5032, 0.5942], ["N", 0.0035, 0.8347, 0.5956], ["N", 0.9985, 0.3369, 0.5941], ["Ga", 0.1667, 0.6671, 0.5525], ["Ga", 0.3333, 0.0003, 0.5525], ["Ga", 0.1668, 0.167, 0.5525], ["Ga", 0.3338, 0.4998, 0.5526], ["Ga", 0.5001, 0.8325, 0.5528], ["Ga", 0.5, 0.3345, 0.5534], ["Ga", 0.6665, 0.667, 0.5528], ["Ga", 0.8334, 0.0002, 0.5522], ["Ga", 0.6667, 0.1678, 0.5522], ["Ga", 0.8333, 0.5003, 0.5524], ["Ga", 0.0006, 0.8331, 0.5528], ["Ga", 0.9998, 0.3339, 0.5521], ["N", 0.0, 0.5, 0.5386], ["N", 0.1667, 0.8333, 0.5386], ["N", 0.0, 0.0, 0.5386], ["N", 0.1667, 0.3333, 0.5386], ["N", 0.3333, 0.6667, 0.5386], ["N", 0.3333, 0.1667, 0.5386], ["N", 0.5, 0.5, 0.5386], ["N", 0.6667, 0.8333, 0.5386], ["N", 0.5, 0.0, 0.5386], ["N", 0.6667, 0.3333, 0.5386], ["N", 0.8333, 0.6667, 0.5386], ["N", 0.8333, 0.1667, 0.5386], ["Ga", 0.0, 0.5, 0.4962], ["Ga", 0.1667, 0.8333, 0.4962], ["Ga", 0.0, 0.0, 0.4962], ["Ga", 0.1667, 0.3333, 0.4962], ["Ga", 0.3333, 0.6667, 0.4962], ["Ga", 0.3333, 0.1667, 0.4962], ["Ga", 0.5, 0.5, 0.4962], ["Ga", 0.6667, 0.8333, 0.4962], ["Ga", 0.5, 0.0, 0.4962], ["Ga", 0.6667, 0.3333, 0.4962], ["Ga", 0.8333, 0.6667, 0.4962], ["Ga", 0.8333, 0.1667, 0.4962], ["N", 0.1667, 0.6667, 0.4823], ["N", 0.3333, 1.0, 0.4823], ["N", 0.1667, 0.1667, 0.4823], ["N", 0.3333, 0.5, 0.4823], ["N", 0.5, 0.8333, 0.4823], ["N", 0.5, 0.3333, 0.4823], ["N", 0.6667, 0.6667, 0.4823], ["N", 0.8333, 1.0, 0.4823], ["N", 0.6667, 0.1667, 0.4823], ["N", 0.8333, 0.5, 0.4823], ["N", 0.0, 0.8333, 0.4823], ["N", 1.0, 0.3333, 0.4823], ["Ga", 0.1667, 0.6667, 0.4398], ["Ga", 0.3333, 1.0, 0.4398], ["Ga", 0.1667, 0.1667, 0.4398], ["Ga", 0.3333, 0.5, 0.4398], ["Ga", 0.5, 0.8333, 0.4398], ["Ga", 0.5, 0.3333, 0.4398], ["Ga", 0.6667, 0.6667, 0.4398], ["Ga", 0.8333, 1.0, 0.4398], ["Ga", 0.6667, 0.1667, 0.4398], ["Ga", 0.8333, 0.5, 0.4398], ["Ga", 0.0, 0.8333, 0.4398], ["Ga", 1.0, 0.3333, 0.4398], ["N", 0.0, 0.5, 0.4259], ["N", 0.1667, 0.8333, 0.4259], ["N", 0.0, 0.0, 0.4259], ["N", 0.1667, 0.3333, 0.4259], ["N", 0.3333, 0.6667, 0.4259], ["N", 0.3333, 0.1667, 0.4259], ["N", 0.5, 0.5, 0.4259], ["N", 0.6667, 0.8333, 0.4259], ["N", 0.5, 0.0, 0.4259], ["N", 0.6667, 0.3333, 0.4259], ["N", 0.8333, 0.6667, 0.4259], ["N", 0.8333, 0.1667, 0.4259], ["Ga", 0.0, 0.5, 0.3834], ["Ga", 0.1667, 0.8333, 0.3834], ["Ga", 0.0, 0.0, 0.3834], ["Ga", 0.1667, 0.3333, 0.3834], ["Ga", 0.3333, 0.6667, 0.3834], ["Ga", 0.3333, 0.1667, 0.3834], ["Ga", 0.5, 0.5, 0.3834], ["Ga", 0.6667, 0.8333, 0.3834], ["Ga", 0.5, 0.0, 0.3834], ["Ga", 0.6667, 0.3333, 0.3834], ["Ga", 0.8333, 0.6667, 0.3834], ["Ga", 0.8333, 0.1667, 0.3834], ["N", 0.1667, 0.6667, 0.3695], ["N", 0.3333, 1.0, 0.3695], ["N", 0.1667, 0.1667, 0.3695], ["N", 0.3333, 0.5, 0.3695], ["N", 0.5, 0.8333, 0.3695], ["N", 0.5, 0.3333, 0.3695], ["N", 0.6667, 0.6667, 0.3695], ["N", 0.8333, 1.0, 0.3695], ["N", 0.6667, 0.1667, 0.3695], ["N", 0.8333, 0.5, 0.3695], ["N", 0.0, 0.8333, 0.3695], ["N", 1.0, 0.3333, 0.3695], ["H", 0.3333, 1.0, 0.3474], ["H", 0.1667, 0.1667, 0.3474], ["H", 0.3333, 0.5, 0.3474], ["H", 0.5, 0.8333, 0.3474], ["H", 0.6667, 0.6667, 0.3474], ["H", 0.6667, 0.1667, 0.3474], ["H", 0.8333, 0.5, 0.3474], ["H", 0.0, 0.8333, 0.3474], ["H", 1.0, 0.3333, 0.3474], ["Ga", 0.9979, 0.4959, 0.9998], ["Ga", 0.1649, 0.8362, 0.0005], ["Ga", 0.9969, 0.9988, 0.0025], ["Ga", 0.1662, 0.3321, 0.0015], ["Ga", 0.3282, 0.6672, 0.9992], ["Ga", 0.3298, 0.1647, 0.9995], ["Ga", 0.4976, 0.502, 0.0026], ["Ga", 0.6661, 0.8323, 0.0025], ["Ga", 0.5002, 0.9976, 0.0011], ["Ga", 0.6657, 0.3291, 0.9983], ["Ga", 0.8285, 0.6612, 0.9994], ["Ga", 0.8343, 0.1658, 0.9996], ["N", 0.1599, 0.6662, 0.014], ["N", 0.3335, 0.0023, 0.0145], ["N", 0.1651, 0.1654, 0.0147], ["N", 0.3297, 0.5008, 0.0143], ["N", 0.4985, 0.8285, 0.0146], ["N", 0.4989, 0.3324, 0.0126], ["N", 0.6659, 0.6655, 0.015], ["N", 0.831, 0.0004, 0.0146], ["N", 0.6689, 0.1647, 0.0137], ["N", 0.8303, 0.4961, 0.0131], ["N", 0.9942, 0.8293, 0.0137], ["N", 0.9988, 0.3295, 0.0145], ["Ga", 0.1656, 0.6665, 0.0561], ["Ga", 0.3334, 0.0005, 0.0564], ["Ga", 0.1672, 0.1669, 0.0568], ["Ga", 0.3326, 0.5008, 0.0566], ["Ga", 0.4993, 0.8323, 0.0566], ["Ga", 0.5003, 0.3325, 0.0558], ["Ga", 0.6673, 0.6667, 0.057], ["Ga", 0.833, 0.0008, 0.0569], ["Ga", 0.6674, 0.1666, 0.0561], ["Ga", 0.833, 0.4993, 0.0557], ["Ga", 0.9992, 0.832, 0.0563], ["Ga", 0.9996, 0.3327, 0.0566], ["N", 0.0, 0.5, 0.0703], ["N", 0.1667, 0.8333, 0.0703], ["N", 0.0, 0.0, 0.0703], ["N", 0.1667, 0.3333, 0.0703], ["N", 0.3333, 0.6667, 0.0703], ["N", 0.3333, 0.1667, 0.0703], ["N", 0.5, 0.5, 0.0703], ["N", 0.6667, 0.8333, 0.0703], ["N", 0.5, 0.0, 0.0703], ["N", 0.6667, 0.3333, 0.0703], ["N", 0.8333, 0.6667, 0.0703], ["N", 0.8333, 0.1667, 0.0703], ["Ga", 0.0, 0.5, 0.1127], ["Ga", 0.1667, 0.8333, 0.1127], ["Ga", 0.0, 0.0, 0.1127], ["Ga", 0.1667, 0.3333, 0.1127], ["Ga", 0.3333, 0.6667, 0.1127], ["Ga", 0.3333, 0.1667, 0.1127], ["Ga", 0.5, 0.5, 0.1127], ["Ga", 0.6667, 0.8333, 0.1127], ["Ga", 0.5, 0.0, 0.1127], ["Ga", 0.6667, 0.3333, 0.1127], ["Ga", 0.8333, 0.6667, 0.1127], ["Ga", 0.8333, 0.1667, 0.1127], ["N", 0.1667, 0.6667, 0.1266], ["N", 0.3333, 1.0, 0.1266], ["N", 0.1667, 0.1667, 0.1266], ["N", 0.3333, 0.5, 0.1266], ["N", 0.5, 0.8333, 0.1266], ["N", 0.5, 0.3333, 0.1266], ["N", 0.6667, 0.6667, 0.1266], ["N", 0.8333, 1.0, 0.1266], ["N", 0.6667, 0.1667, 0.1266], ["N", 0.8333, 0.5, 0.1266], ["N", 0.0, 0.8333, 0.1266], ["N", 1.0, 0.3333, 0.1266], ["Ga", 0.1667, 0.6667, 0.1691], ["Ga", 0.3333, 1.0, 0.1691], ["Ga", 0.1667, 0.1667, 0.1691], ["Ga", 0.3333, 0.5, 0.1691], ["Ga", 0.5, 0.8333, 0.1691], ["Ga", 0.5, 0.3333, 0.1691], ["Ga", 0.6667, 0.6667, 0.1691], ["Ga", 0.8333, 1.0, 0.1691], ["Ga", 0.6667, 0.1667, 0.1691], ["Ga", 0.8333, 0.5, 0.1691], ["Ga", 0.0, 0.8333, 0.1691], ["Ga", 1.0, 0.3333, 0.1691], ["N", 0.0, 0.5, 0.183], ["N", 0.1667, 0.8333, 0.183], ["N", 0.0, 0.0, 0.183], ["N", 0.1667, 0.3333, 0.183], ["N", 0.3333, 0.6667, 0.183], ["N", 0.3333, 0.1667, 0.183], ["N", 0.5, 0.5, 0.183], ["N", 0.6667, 0.8333, 0.183], ["N", 0.5, 0.0, 0.183], ["N", 0.6667, 0.3333, 0.183], ["N", 0.8333, 0.6667, 0.183], ["N", 0.8333, 0.1667, 0.183], ["Ga", 0.0, 0.5, 0.2254], ["Ga", 0.1667, 0.8333, 0.2254], ["Ga", 0.0, 0.0, 0.2254], ["Ga", 0.1667, 0.3333, 0.2254], ["Ga", 0.3333, 0.6667, 0.2254], ["Ga", 0.3333, 0.1667, 0.2254], ["Ga", 0.5, 0.5, 0.2254], ["Ga", 0.6667, 0.8333, 0.2254], ["Ga", 0.5, 0.0, 0.2254], ["Ga", 0.6667, 0.3333, 0.2254], ["Ga", 0.8333, 0.6667, 0.2254], ["Ga", 0.8333, 0.1667, 0.2254], ["N", 0.1667, 0.6667, 0.2393], ["N", 0.3333, 1.0, 0.2393], ["N", 0.1667, 0.1667, 0.2393], ["N", 0.3333, 0.5, 0.2393], ["N", 0.5, 0.8333, 0.2393], ["N", 0.5, 0.3333, 0.2393], ["N", 0.6667, 0.6667, 0.2393], ["N", 0.8333, 1.0, 0.2393], ["N", 0.6667, 0.1667, 0.2393], ["N", 0.8333, 0.5, 0.2393], ["N", 0.0, 0.8333, 0.2393], ["N", 1.0, 0.3333, 0.2393], ["H", 0.3333, 1.0, 0.2615], ["H", 0.1667, 0.1667, 0.2615], ["H", 0.3333, 0.5, 0.2615], ["H", 0.5, 0.8333, 0.2615], ["H", 0.6667, 0.6667, 0.2615], ["H", 0.6667, 0.1667, 0.2615], ["H", 0.8333, 0.5, 0.2615], ["H", 0.0, 0.8333, 0.2615], ["H", 1.0, 0.3333, 0.2615], ["O", 0.5113, 0.5533, 0.6497], ["O", 0.4329, 0.7875, 0.7978], ["O", 0.6264, 0.6788, 0.9108], ["O", 0.9819, 0.7121, 0.7836], ["O", 0.0016, 0.9975, 0.6481], ["O", 0.2964, 0.9421, 0.7], ["O", 0.4766, 0.6052, 0.7391], ["O", 0.9696, 0.4424, 0.9616], ["O", 0.876, 0.1553, 0.9567], ["Hf", 0.3989, 0.0825, 0.8141], ["Ge", 0.0914, 0.7496, 0.8904], ["O", 0.1698, 0.635, 0.6968], ["O", 0.2652, 0.2703, 0.8403], ["O", 0.7114, 0.9667, 0.915], ["O", 0.0483, 0.3608, 0.9078], ["Ge", 0.5865, 0.2547, 0.9272], ["O", 0.135, 0.3204, 0.6474], ["Hf", 0.0872, 0.1128, 0.7401], ["Hf", 0.13, 0.1701, 0.6739], ["O", 0.7471, 0.5192, 0.7089], ["O", 0.0409, 0.2617, 0.7023], ["O", 0.1766, 0.4617, 0.8558], ["Ge", 0.9486, 0.449, 0.7977], ["Hf", 0.1564, 0.8755, 0.7681], ["Ge", 0.4244, 0.6194, 0.6703], ["O", 0.2991, 0.1769, 0.9598], ["O", 0.2296, 0.3113, 0.7582], ["O", 0.5053, 0.7669, 0.6916], ["O", 0.4476, 0.723, 0.8505], ["Hf", 0.3477, 0.3617, 0.9341], ["O", 0.317, 0.4671, 0.9028], ["Ge", 0.4054, 0.8445, 0.7634], ["O", 0.388, 0.2358, 0.7953], ["O", 0.4052, 0.0063, 0.7692], ["Hf", 0.5969, 0.9158, 0.827], ["O", 0.6823, 0.3655, 0.648], ["O", 0.9017, 0.8171, 0.8242], ["O", 0.9414, 0.9404, 0.9118], ["Hf", 0.8311, 0.2244, 0.7238], ["O", 0.9015, 0.3902, 0.6976], ["O", 0.736, 0.7811, 0.7069], ["O", 0.5061, 0.1712, 0.6905], ["Hf", 0.7162, 0.441, 0.7469], ["O", 0.2655, 0.2173, 0.7062], ["O", 0.2081, 0.193, 0.9088], ["Hf", 0.0156, 0.7071, 0.8269], ["O", 0.9571, 0.7497, 0.8709], ["O", 0.4932, 0.5338, 0.9622], ["O", 0.9499, 0.2986, 0.8102], ["Hf", 0.1435, 0.0179, 0.9341], ["O", 0.1774, 0.8808, 0.961], ["Ge", 0.2645, 0.29, 0.8011], ["O", 0.2973, 0.6819, 0.9614], ["O", 0.7095, 0.83, 0.9621], ["Hf", 0.099, 0.4476, 0.6781], ["O", 0.4552, 0.0753, 0.9163], ["Hf", 0.2917, 0.6012, 0.823], ["Hf", 0.827, 0.5031, 0.6719], ["Ge", 0.9262, 0.1464, 0.7939], ["O", 0.8852, 0.4186, 0.7623], ["O", 0.2297, 0.7546, 0.7534], ["O", 0.1207, 0.5938, 0.8053], ["O", 0.1578, 0.6954, 0.8608], ["Hf", 0.4409, 0.14, 0.731], ["O", 0.4185, 0.118, 0.8564], ["Hf", 0.5699, 0.807, 0.8912], ["O", 0.9902, 0.0016, 0.9622], ["O", 0.7902, 0.997, 0.809], ["O", 0.7898, 0.6307, 0.9597], ["O", 0.325, 0.4709, 0.8026], ["Ge", 0.6812, 0.0175, 0.6635], ["O", 0.5709, 0.0699, 0.8153], ["Ge", 0.5323, 0.107, 0.8803], ["O", 0.698, 0.8211, 0.7619], ["O", 0.3768, 0.757, 0.9055], ["O", 0.0047, 0.0113, 0.7019], ["O", 0.0988, 0.6414, 0.9167], ["O", 0.9887, 0.9155, 0.758], ["O", 0.2957, 0.6231, 0.6478], ["O", 0.4844, 0.9673, 0.963], ["Ge", 0.3836, 0.0447, 0.6673], ["O", 0.5125, 0.0029, 0.6491], ["Ge", 0.599, 0.7766, 0.7281], ["O", 0.2383, 0.064, 0.7478], ["Ge", 0.0125, 0.3313, 0.9446], ["O", 0.7068, 0.8482, 0.8577], ["O", 0.7227, 0.0587, 0.6996], ["Hf", 0.8758, 0.8342, 0.6778], ["O", 0.2267, 0.8595, 0.6496], ["Hf", 0.2063, 0.5658, 0.8935], ["O", 0.8728, 0.5056, 0.824], ["O", 0.306, 0.1365, 0.6495], ["Ge", 0.1644, 0.7786, 0.6851], ["Ge", 0.8405, 0.9798, 0.9387], ["O", 0.5345, 0.8943, 0.7383], ["O", 0.7115, 0.5731, 0.7736], ["Hf", 0.9004, 0.9058, 0.8639], ["Hf", 0.1637, 0.2785, 0.8727], ["O", 0.6565, 0.2236, 0.7399], ["O", 0.9967, 0.749, 0.6914], ["O", 0.5749, 0.9827, 0.8687], ["O", 0.8295, 0.6709, 0.6486], ["O", 0.5011, 0.3401, 0.7395], ["O", 0.7003, 0.877, 0.6496], ["O", 0.1971, 0.9134, 0.9054], ["O", 0.6765, 0.2625, 0.8944], ["O", 0.5189, 0.3655, 0.9222], ["O", 0.9943, 0.1063, 0.8614], ["O", 0.3014, 0.4761, 0.6925], ["Hf", 0.8236, 0.7746, 0.7815], ["Hf", 0.3259, 0.8467, 0.9397], ["O", 0.9169, 0.1522, 0.7552], ["O", 0.9969, 0.5099, 0.6482], ["O", 0.2059, 0.9052, 0.8113], ["O", 0.8136, 0.1659, 0.6466], ["Hf", 0.3696, 0.4118, 0.7284], ["Ge", 0.6585, 0.6559, 0.9461], ["O", 0.0848, 0.1423, 0.7957], ["O", 0.1689, 0.343, 0.9604], ["O", 0.6631, 0.281, 0.9603]]}, "structure_after_r2scan": {"lattice_angstrom": [[9.567, 5.524, 0.0], [-9.567, 5.524, 0.0], [0.0, 0.0, 46.08]], "sites_fractional": [["Ga", 0.9988, 0.4998, 0.6082], ["Ga", 0.1701, 0.834, 0.6094], ["Ga", 0.0006, 0.9995, 0.6083], ["Ga", 0.1638, 0.3338, 0.608], ["Ga", 0.3274, 0.6621, 0.6074], ["Ga", 0.3329, 0.1667, 0.6083], ["Ga", 0.5008, 0.5078, 0.6103], ["Ga", 0.677, 0.8348, 0.6098], ["Ga", 0.5028, 0.0013, 0.6072], ["Ga", 0.6682, 0.3364, 0.6097], ["Ga", 0.8334, 0.6662, 0.6089], ["Ga", 0.8278, 0.1626, 0.6092], ["N", 0.1649, 0.6677, 0.5943], ["N", 0.3348, 0.0008, 0.5947], ["N", 0.1672, 0.1675, 0.595], ["N", 0.3316, 0.4973, 0.5942], ["N", 0.5032, 0.8311, 0.5966], ["N", 0.4991, 0.3375, 0.5966], ["N", 0.6693, 0.6683, 0.5947], ["N", 0.8365, 0.0011, 0.5941], ["N", 0.6653, 0.1697, 0.5942], ["N", 0.8343, 0.5019, 0.5944], ["N", 0.0033, 0.8332, 0.5955], ["N", 0.9957, 0.3311, 0.5951], ["Ga", 0.1659, 0.6669, 0.5523], ["Ga", 0.3333, 1.0, 0.5524], ["Ga", 0.1666, 0.1668, 0.5526], ["Ga", 0.3335, 0.4991, 0.5524], ["Ga", 0.5012, 0.8329, 0.5531], ["Ga", 0.5003, 0.3346, 0.5535], ["Ga", 0.6671, 0.667, 0.5527], ["Ga", 0.8337, 0.0003, 0.5524], ["Ga", 0.6671, 0.168, 0.5524], ["Ga", 0.8334, 0.5004, 0.5526], ["Ga", 0.0004, 0.8329, 0.553], ["Ga", 0.999, 0.3328, 0.5528], ["N", 0.0, 0.5, 0.5386], ["N", 0.1667, 0.8333, 0.5386], ["N", 0.0, 0.0, 0.5386], ["N", 0.1667, 0.3333, 0.5386], ["N", 0.3333, 0.6667, 0.5386], ["N", 0.3333, 0.1667, 0.5386], ["N", 0.5, 0.5, 0.5386], ["N", 0.6667, 0.8333, 0.5386], ["N", 0.5, 0.0, 0.5386], ["N", 0.6667, 0.3333, 0.5386], ["N", 0.8333, 0.6667, 0.5386], ["N", 0.8333, 0.1667, 0.5386], ["Ga", 0.0, 0.5, 0.4962], ["Ga", 0.1667, 0.8333, 0.4962], ["Ga", 0.0, 0.0, 0.4962], ["Ga", 0.1667, 0.3333, 0.4962], ["Ga", 0.3333, 0.6667, 0.4962], ["Ga", 0.3333, 0.1667, 0.4962], ["Ga", 0.5, 0.5, 0.4962], ["Ga", 0.6667, 0.8333, 0.4962], ["Ga", 0.5, 0.0, 0.4962], ["Ga", 0.6667, 0.3333, 0.4962], ["Ga", 0.8333, 0.6667, 0.4962], ["Ga", 0.8333, 0.1667, 0.4962], ["N", 0.1667, 0.6667, 0.4823], ["N", 0.3333, 1.0, 0.4823], ["N", 0.1667, 0.1667, 0.4823], ["N", 0.3333, 0.5, 0.4823], ["N", 0.5, 0.8333, 0.4823], ["N", 0.5, 0.3333, 0.4823], ["N", 0.6667, 0.6667, 0.4823], ["N", 0.8333, 1.0, 0.4823], ["N", 0.6667, 0.1667, 0.4823], ["N", 0.8333, 0.5, 0.4823], ["N", 0.0, 0.8333, 0.4823], ["N", 1.0, 0.3333, 0.4823], ["Ga", 0.1667, 0.6667, 0.4398], ["Ga", 0.3333, 1.0, 0.4398], ["Ga", 0.1667, 0.1667, 0.4398], ["Ga", 0.3333, 0.5, 0.4398], ["Ga", 0.5, 0.8333, 0.4398], ["Ga", 0.5, 0.3333, 0.4398], ["Ga", 0.6667, 0.6667, 0.4398], ["Ga", 0.8333, 1.0, 0.4398], ["Ga", 0.6667, 0.1667, 0.4398], ["Ga", 0.8333, 0.5, 0.4398], ["Ga", 0.0, 0.8333, 0.4398], ["Ga", 1.0, 0.3333, 0.4398], ["N", 0.0, 0.5, 0.4259], ["N", 0.1667, 0.8333, 0.4259], ["N", 0.0, 0.0, 0.4259], ["N", 0.1667, 0.3333, 0.4259], ["N", 0.3333, 0.6667, 0.4259], ["N", 0.3333, 0.1667, 0.4259], ["N", 0.5, 0.5, 0.4259], ["N", 0.6667, 0.8333, 0.4259], ["N", 0.5, 0.0, 0.4259], ["N", 0.6667, 0.3333, 0.4259], ["N", 0.8333, 0.6667, 0.4259], ["N", 0.8333, 0.1667, 0.4259], ["Ga", 0.0, 0.5, 0.3834], ["Ga", 0.1667, 0.8333, 0.3834], ["Ga", 0.0, 0.0, 0.3834], ["Ga", 0.1667, 0.3333, 0.3834], ["Ga", 0.3333, 0.6667, 0.3834], ["Ga", 0.3333, 0.1667, 0.3834], ["Ga", 0.5, 0.5, 0.3834], ["Ga", 0.6667, 0.8333, 0.3834], ["Ga", 0.5, 0.0, 0.3834], ["Ga", 0.6667, 0.3333, 0.3834], ["Ga", 0.8333, 0.6667, 0.3834], ["Ga", 0.8333, 0.1667, 0.3834], ["N", 0.1667, 0.6667, 0.3695], ["N", 0.3333, 1.0, 0.3695], ["N", 0.1667, 0.1667, 0.3695], ["N", 0.3333, 0.5, 0.3695], ["N", 0.5, 0.8333, 0.3695], ["N", 0.5, 0.3333, 0.3695], ["N", 0.6667, 0.6667, 0.3695], ["N", 0.8333, 1.0, 0.3695], ["N", 0.6667, 0.1667, 0.3695], ["N", 0.8333, 0.5, 0.3695], ["N", 0.0, 0.8333, 0.3695], ["N", 1.0, 0.3333, 0.3695], ["H", 0.3333, 1.0, 0.3474], ["H", 0.1667, 0.1667, 0.3474], ["H", 0.3333, 0.5, 0.3474], ["H", 0.5, 0.8333, 0.3474], ["H", 0.6667, 0.6667, 0.3474], ["H", 0.6667, 0.1667, 0.3474], ["H", 0.8333, 0.5, 0.3474], ["H", 0.0, 0.8333, 0.3474], ["H", 1.0, 0.3333, 0.3474], ["Ga", 0.9993, 0.4968, 0.9995], ["Ga", 0.167, 0.8372, 0.9999], ["Ga", 0.9986, 0.9999, 0.0023], ["Ga", 0.1679, 0.333, 0.0012], ["Ga", 0.3303, 0.6688, 0.9988], ["Ga", 0.3313, 0.1656, 0.9995], ["Ga", 0.4996, 0.5033, 0.0022], ["Ga", 0.6677, 0.8339, 0.0021], ["Ga", 0.5011, 0.9987, 0.0011], ["Ga", 0.6671, 0.3295, 0.9977], ["Ga", 0.8305, 0.6625, 0.9991], ["Ga", 0.8357, 0.1669, 0.9992], ["N", 0.162, 0.6673, 0.0136], ["N", 0.3346, 0.003, 0.0145], ["N", 0.1666, 0.1665, 0.0147], ["N", 0.3317, 0.502, 0.014], ["N", 0.5002, 0.8299, 0.0145], ["N", 0.5009, 0.3337, 0.0124], ["N", 0.6677, 0.6671, 0.0148], ["N", 0.8325, 0.0017, 0.0144], ["N", 0.6705, 0.1662, 0.0136], ["N", 0.8316, 0.4969, 0.0128], ["N", 0.9965, 0.8305, 0.0135], ["N", 0.0003, 0.3303, 0.0143], ["Ga", 0.1658, 0.6667, 0.0559], ["Ga", 0.3334, 0.0006, 0.0564], ["Ga", 0.1673, 0.1671, 0.0567], ["Ga", 0.3328, 0.5009, 0.0564], ["Ga", 0.4995, 0.8324, 0.0565], ["Ga", 0.5005, 0.3327, 0.0557], ["Ga", 0.6674, 0.6669, 0.0568], ["Ga", 0.8331, 0.001, 0.0568], ["Ga", 0.6676, 0.1668, 0.056], ["Ga", 0.833, 0.4994, 0.0555], ["Ga", 0.9995, 0.8321, 0.0561], ["Ga", 0.9997, 0.3328, 0.0564], ["N", 0.0, 0.5, 0.0703], ["N", 0.1667, 0.8333, 0.0703], ["N", 0.0, 0.0, 0.0703], ["N", 0.1667, 0.3333, 0.0703], ["N", 0.3333, 0.6667, 0.0703], ["N", 0.3333, 0.1667, 0.0703], ["N", 0.5, 0.5, 0.0703], ["N", 0.6667, 0.8333, 0.0703], ["N", 0.5, 0.0, 0.0703], ["N", 0.6667, 0.3333, 0.0703], ["N", 0.8333, 0.6667, 0.0703], ["N", 0.8333, 0.1667, 0.0703], ["Ga", 0.0, 0.5, 0.1127], ["Ga", 0.1667, 0.8333, 0.1127], ["Ga", 0.0, 0.0, 0.1127], ["Ga", 0.1667, 0.3333, 0.1127], ["Ga", 0.3333, 0.6667, 0.1127], ["Ga", 0.3333, 0.1667, 0.1127], ["Ga", 0.5, 0.5, 0.1127], ["Ga", 0.6667, 0.8333, 0.1127], ["Ga", 0.5, 0.0, 0.1127], ["Ga", 0.6667, 0.3333, 0.1127], ["Ga", 0.8333, 0.6667, 0.1127], ["Ga", 0.8333, 0.1667, 0.1127], ["N", 0.1667, 0.6667, 0.1266], ["N", 0.3333, 1.0, 0.1266], ["N", 0.1667, 0.1667, 0.1266], ["N", 0.3333, 0.5, 0.1266], ["N", 0.5, 0.8333, 0.1266], ["N", 0.5, 0.3333, 0.1266], ["N", 0.6667, 0.6667, 0.1266], ["N", 0.8333, 1.0, 0.1266], ["N", 0.6667, 0.1667, 0.1266], ["N", 0.8333, 0.5, 0.1266], ["N", 0.0, 0.8333, 0.1266], ["N", 1.0, 0.3333, 0.1266], ["Ga", 0.1667, 0.6667, 0.1691], ["Ga", 0.3333, 1.0, 0.1691], ["Ga", 0.1667, 0.1667, 0.1691], ["Ga", 0.3333, 0.5, 0.1691], ["Ga", 0.5, 0.8333, 0.1691], ["Ga", 0.5, 0.3333, 0.1691], ["Ga", 0.6667, 0.6667, 0.1691], ["Ga", 0.8333, 1.0, 0.1691], ["Ga", 0.6667, 0.1667, 0.1691], ["Ga", 0.8333, 0.5, 0.1691], ["Ga", 0.0, 0.8333, 0.1691], ["Ga", 1.0, 0.3333, 0.1691], ["N", 0.0, 0.5, 0.183], ["N", 0.1667, 0.8333, 0.183], ["N", 0.0, 0.0, 0.183], ["N", 0.1667, 0.3333, 0.183], ["N", 0.3333, 0.6667, 0.183], ["N", 0.3333, 0.1667, 0.183], ["N", 0.5, 0.5, 0.183], ["N", 0.6667, 0.8333, 0.183], ["N", 0.5, 0.0, 0.183], ["N", 0.6667, 0.3333, 0.183], ["N", 0.8333, 0.6667, 0.183], ["N", 0.8333, 0.1667, 0.183], ["Ga", 0.0, 0.5, 0.2254], ["Ga", 0.1667, 0.8333, 0.2254], ["Ga", 0.0, 0.0, 0.2254], ["Ga", 0.1667, 0.3333, 0.2254], ["Ga", 0.3333, 0.6667, 0.2254], ["Ga", 0.3333, 0.1667, 0.2254], ["Ga", 0.5, 0.5, 0.2254], ["Ga", 0.6667, 0.8333, 0.2254], ["Ga", 0.5, 0.0, 0.2254], ["Ga", 0.6667, 0.3333, 0.2254], ["Ga", 0.8333, 0.6667, 0.2254], ["Ga", 0.8333, 0.1667, 0.2254], ["N", 0.1667, 0.6667, 0.2393], ["N", 0.3333, 1.0, 0.2393], ["N", 0.1667, 0.1667, 0.2393], ["N", 0.3333, 0.5, 0.2393], ["N", 0.5, 0.8333, 0.2393], ["N", 0.5, 0.3333, 0.2393], ["N", 0.6667, 0.6667, 0.2393], ["N", 0.8333, 1.0, 0.2393], ["N", 0.6667, 0.1667, 0.2393], ["N", 0.8333, 0.5, 0.2393], ["N", 0.0, 0.8333, 0.2393], ["N", 1.0, 0.3333, 0.2393], ["H", 0.3333, 1.0, 0.2615], ["H", 0.1667, 0.1667, 0.2615], ["H", 0.3333, 0.5, 0.2615], ["H", 0.5, 0.8333, 0.2615], ["H", 0.6667, 0.6667, 0.2615], ["H", 0.6667, 0.1667, 0.2615], ["H", 0.8333, 0.5, 0.2615], ["H", 0.0, 0.8333, 0.2615], ["H", 1.0, 0.3333, 0.2615], ["O", 0.5151, 0.567, 0.6484], ["O", 0.4306, 0.7894, 0.7958], ["O", 0.6332, 0.6821, 0.9101], ["O", 0.9909, 0.7201, 0.784], ["O", 0.0118, 0.9958, 0.6483], ["O", 0.2924, 0.9455, 0.6993], ["O", 0.4924, 0.6122, 0.7387], ["O", 0.9777, 0.4479, 0.9612], ["O", 0.8794, 0.1582, 0.9562], ["Hf", 0.4105, 0.0873, 0.8119], ["Ge", 0.1022, 0.7557, 0.8904], ["O", 0.1688, 0.6365, 0.6955], ["O", 0.2688, 0.2711, 0.839], ["O", 0.7206, 0.9707, 0.9132], ["O", 0.0559, 0.3652, 0.9077], ["Ge", 0.5953, 0.2556, 0.9259], ["O", 0.1398, 0.316, 0.6482], ["Hf", 0.0844, 0.1228, 0.7399], ["Hf", 0.1471, 0.1678, 0.6736], ["O", 0.7553, 0.5232, 0.7093], ["O", 0.075, 0.2703, 0.7043], ["O", 0.1883, 0.4688, 0.8556], ["Ge", 0.9561, 0.4603, 0.7977], ["Hf", 0.1587, 0.8832, 0.7665], ["Ge", 0.4287, 0.6389, 0.667], ["O", 0.3032, 0.1784, 0.9598], ["O", 0.2366, 0.3203, 0.7572], ["O", 0.5104, 0.8103, 0.68], ["O", 0.4572, 0.7287, 0.8488], ["Hf", 0.3536, 0.3617, 0.9336], ["O", 0.3255, 0.4701, 0.9026], ["Ge", 0.4038, 0.8476, 0.7615], ["O", 0.3982, 0.242, 0.7941], ["O", 0.4063, 0.0112, 0.7661], ["Hf", 0.607, 0.9164, 0.8239], ["O", 0.6875, 0.3699, 0.6482], ["O", 0.9244, 0.8321, 0.8252], ["O", 0.9472, 0.9416, 0.912], ["Hf", 0.8181, 0.2228, 0.7249], ["O", 0.9069, 0.383, 0.6977], ["O", 0.7396, 0.8025, 0.7098], ["O", 0.5096, 0.1717, 0.6903], ["Hf", 0.7169, 0.4494, 0.7476], ["O", 0.2949, 0.2285, 0.7047], ["O", 0.2135, 0.1945, 0.9085], ["Hf", 0.0335, 0.7188, 0.8274], ["O", 0.9683, 0.7565, 0.8712], ["O", 0.4988, 0.5337, 0.9616], ["O", 0.9663, 0.3149, 0.8102], ["Hf", 0.1475, 0.02, 0.9341], ["O", 0.184, 0.8828, 0.9606], ["Ge", 0.2739, 0.2958, 0.7997], ["O", 0.3082, 0.6888, 0.9608], ["O", 0.7097, 0.8337, 0.9615], ["Hf", 0.1066, 0.4474, 0.6785], ["O", 0.4711, 0.0746, 0.9143], ["Hf", 0.2997, 0.6062, 0.8221], ["Hf", 0.8335, 0.5036, 0.6723], ["Ge", 0.9372, 0.1603, 0.7946], ["O", 0.8825, 0.4221, 0.7632], ["O", 0.229, 0.76, 0.7512], ["O", 0.1301, 0.6024, 0.8046], ["O", 0.1704, 0.7043, 0.8606], ["Hf", 0.4344, 0.1547, 0.7294], ["O", 0.4377, 0.124, 0.8541], ["Hf", 0.5789, 0.8105, 0.889], ["O", 0.9934, 0.0038, 0.9622], ["O", 0.8109, 0.0166, 0.8125], ["O", 0.7952, 0.638, 0.9594], ["O", 0.3351, 0.4765, 0.8021], ["Ge", 0.661, 0.9781, 0.6668], ["O", 0.5785, 0.0667, 0.8112], ["Ge", 0.5505, 0.1129, 0.8783], ["O", 0.6946, 0.8317, 0.7717], ["O", 0.3874, 0.7614, 0.9047], ["O", 0.019, 0.014, 0.7017], ["O", 0.1095, 0.6474, 0.9167], ["O", 0.9843, 0.9201, 0.7581], ["O", 0.2847, 0.6149, 0.6458], ["O", 0.4902, 0.9761, 0.9628], ["Ge", 0.387, 0.0457, 0.667], ["O", 0.5052, 0.0056, 0.648], ["Ge", 0.6218, 0.7853, 0.7368], ["O", 0.2343, 0.0725, 0.7477], ["Ge", 0.0177, 0.3344, 0.9444], ["O", 0.7143, 0.8426, 0.8562], ["O", 0.7288, 0.0587, 0.7007], ["Hf", 0.8752, 0.839, 0.6778], ["O", 0.2188, 0.8567, 0.6492], ["Hf", 0.2153, 0.5692, 0.8935], ["O", 0.8844, 0.5183, 0.8246], ["O", 0.3101, 0.1384, 0.6491], ["Ge", 0.1618, 0.7807, 0.6849], ["Ge", 0.8448, 0.9832, 0.9382], ["O", 0.5326, 0.8823, 0.7365], ["O", 0.7206, 0.5885, 0.7736], ["Hf", 0.9083, 0.9117, 0.8645], ["Hf", 0.1739, 0.2837, 0.872], ["O", 0.652, 0.2306, 0.7397], ["O", 0.994, 0.7485, 0.6918], ["O", 0.591, 0.9883, 0.8659], ["O", 0.8352, 0.6714, 0.649], ["O", 0.5062, 0.3564, 0.7397], ["O", 0.7253, 0.8652, 0.65], ["O", 0.2068, 0.9201, 0.9053], ["O", 0.6901, 0.2694, 0.8934], ["O", 0.5204, 0.36, 0.9208], ["O", 0.0023, 0.112, 0.8625], ["O", 0.3197, 0.5053, 0.6921], ["Hf", 0.838, 0.7838, 0.7847], ["Hf", 0.3362, 0.8531, 0.9387], ["O", 0.914, 0.1569, 0.7559], ["O", 0.9964, 0.501, 0.6483], ["O", 0.2175, 0.9127, 0.8098], ["O", 0.7861, 0.1291, 0.6472], ["Hf", 0.372, 0.4209, 0.7267], ["Ge", 0.6629, 0.6608, 0.9456], ["O", 0.093, 0.1512, 0.7939], ["O", 0.1731, 0.3439, 0.9601], ["O", 0.6699, 0.2876, 0.9595]]}, "definitions": "The barrier for holes is the channel's valence edge less the insulator's, and that for electrons is the insulator's conduction edge less the channel's. By our own rule, the glass's valence edge passes over one filled level for every 20 anions, which in oxides usually puts it 0.2 to 0.7 eV under the highest, and with nitrogen can put it further. Its conduction edge passes over up to as many empty levels that are spread over fewer than ten atoms.", "run_times": ["r²SCAN and HSE06 on the channel's crystal (4 atoms): 11 s on 16 vCPUs (Intel Xeon).", "melt, quench and vibrations of the glass with PET-MAD, 6 runs (105 atoms): 2,201 to 2,334 s each on 4 vCPUs (AMD EPYC).", "r²SCAN relaxation of the glass in the DFT code, 6 runs (105 atoms): 218 to 777 s each on 16 vCPUs (AMD EPYC, Intel Xeon).", "levels of the glass in the DFT code, once with HSE06 and twice with dielectric-dependent PBE0, 6 runs (105 atoms): 454 to 1,635 s each on 16 vCPUs (AMD EPYC, Intel Xeon).", "melt and quench of the insulator on the channel with PET-MAD, 10 runs (288 atoms): 1,065 to 1,591 s each on 16 vCPUs (AMD EPYC).", "r²SCAN relaxation of the stack in the DFT code, 10 runs (378 atoms): 314 to 1,079 s each on 16 vCPUs (AMD EPYC, Intel Xeon)."]}